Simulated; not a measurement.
{"formula": "Sr(N3)Cl", "space_group": "P2_1/m", "property": "spin–orbit splittings at the band edges", "method": {"name": "r²SCAN with spin–orbit coupling", "program": "dft", "known_error": "In our tests on 11 semiconductors with no atom heavier than tellurium, r²SCAN's split-off energies were typically 5% under the measured ones (in Carrier and Wei, arXiv:cond-mat/0403409), while its gaps are usually too narrow, and its spin splittings have had only one test against measurement (Sakano et al., arXiv:1205.3005)."}, "notes": ["The bands, and so the gap, were made self-consistent with spin–orbit coupling, with no atom moved.", "The crystal has an inversion, which with time reversal keeps every level twofold, so no band's spins are split.", "Coordinates of k are in the reciprocal axes of the conventional cell.", "The remaining notes are on the crystal's structure and ground state.", "r²SCAN makes azides too stable beside N₂. So an azide can seem stable though the real one would release energy by giving off N₂.", "The gap in r²SCAN is typically 20 to 30% too narrow, by our tests."], "structure": {"cell": {"a": 5.411, "b": 4.236, "c": 7.556, "beta": 101.09}, "sites": [["Sr", "2e", 0.1841, 0.25, 0.2643], ["N", "2e", 0.1305, 0.25, 0.8808], ["N", "2e", 0.3436, 0.25, 0.8658], ["N", "2e", 0.5543, 0.25, 0.8527], ["Cl", "2e", 0.7385, 0.25, 0.4481]], "relaxed_in": "r²SCAN", "starting_structure": "a calculated one, made by putting other elements into a structure from the Materials Project or the Crystallography Open Database and relaxing it with the learned potential PET-OMat"}, "values": {"r²SCAN_gap_without_the_coupling_eV": 4.71, "r²SCAN_gap_with_the_coupling_eV": 4.71, "valence_top_at": "near k = (0.5, 0.17, 0)", "conduction_bottom_at": "zone-boundary point k = (0, 0, 0.5)", "valence_spin_splitting_meV": 0, "valence_spin_splitting_coefficient_α_eV_Å": 0, "conduction_spin_splitting_meV": 0, "conduction_spin_splitting_coefficient_α_eV_Å": 0}, "ground_state": {"method": "r²SCAN", "program": "dft", "energy_above_hull_meV_per_atom": 28, "magnetic_order": "none"}, "notes_on_the_results": {"notes": ["Without the coupling, neither edge is a threefold level that lies clear of the other bands, so no split-off energy is given."]}, "run_times": {"this_property": ["r²SCAN+SOC single point with band energies (10 atoms, 60 k-points, with a search for the band edges over many further k-points): 5 s on 16 vCPUs (Intel Xeon)."]}}